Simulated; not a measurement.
{"formula": "InGeS3", "space_group": "C2/m", "property": "refractive index and optical absorption", "method": {"name": "r²SCAN+rVV10 by independent particles, moved to HSE06's gap, without excitons, local fields, phonons or spin–orbit coupling", "program": "dft", "known_error": "In our tests on 54 crystals with direct gaps over 1.2 eV, it missed the refractive index measured below the gap by 3% on average, while Abbe numbers were about a quarter too high, and absorption near the edge was often only half the measured."}, "notes": ["Local fields would lower the index and the absorption most for light polarised perpendicular to its layers. In our tests on four layered semiconductors, that index less the one within the layers was 0.2 to 0.6 too high, so a large birefringence may be half the real one, and a small one many times too small or of the wrong sign.", "The onsets share the error of HSE06's gap. In our tests on 150 semiconductors to which it gave 1 to 4 eV, HSE06 missed the measured gap by 0.3 eV on average, and was up to about 1 eV too narrow in ionic ones.", "Coordinates of k are in the reciprocal axes of the conventional cell."], "caution": "Some of these results are doubtful; see the notes after them.", "structure": {"cell": {"a": 12.357, "b": 3.628, "c": 10.1, "beta": 90.83}, "sites": [["In", "4i", 0.0955, 0, 0.4294], ["Ge", "4i", 0.3999, 0, 0.201], ["S", "4i", 0.1456, 0, 0.9227], ["S", "4i", 0.3097, 0, 0.3903], ["S", "4i", 0.4227, 0, 0.7581]], "relaxed_in": "r²SCAN+rVV10", "starting_structure": "a calculated one from the Alexandria database"}, "values": {"refractive_index_at_long_wavelengths": 2.69, "electronic_permittivity": 7.22, "refractive_index_at_589_nm": 2.86, "refractive_index_at_589_nm_by_polarisation": {"at 43° from c": 2.81, "along b": 2.87, "at 42° from a": 2.89}, "birefringence_at_long_wavelengths": 0.066, "birefringence_at_589_nm": 0.082, "abbe_number": null, "onset_of_direct_absorption_at_1_per_μm_eV": 1.75, "onset_above_band_gap_eV": 0.34, "onset_of_direct_absorption_at_10_per_μm_eV": 2.76, "direct_absorption_at_589_nm_per_μm": 3.8, "efficiency_of_an_ideal_solar_cell_0.5_μm_thick_by_direct_absorption_percent": 20.8}, "ground_state": {"method": "r²SCAN+rVV10", "program": "dft", "energy_above_hull_meV_per_atom": 87, "magnetic_order": "none"}, "notes_on_the_results": {"notes": ["Every transition is moved up by 0.51 eV, which makes the least direct gap 1.71 eV, as in HSE06. The band gap in HSE06 is 1.41 eV, and without phonons nothing is absorbed between the two.", "The transition across r²SCAN+rVV10's least direct gap, at a point near k = (0.44, 0, −0.25), is weak: its Kane energy 2|p|²/m is 0.56 eV, as a mean over polarisations. The first transition at that point whose mean Kane energy is 1 eV or more lies 2.85 eV higher.", "Some polarisation reaches 1 per μm at 1.71 eV, and at 1.88 eV all of them do, a spread of 0.17 eV. The first polarisation lies at 12° from a and the last along b, 90° apart.", "Up to 9 eV, the mean ε₂, smoothed, has peaks of 1.1 at 2.0 eV and 12 at 5.6 eV.", "Light of 589 nm lies above the direct gap, so the index there is the real part of a complex one, which we haven't tested and which can change fast with the wavelength. The mean index rises by 0.1126 from 656 to 486 nm, for an Abbe number of 16.5, which doesn't count, since the crystal absorbs at or near those wavelengths.", "Sunlight (AM1.5G) offers 32.6 mA/cm² above the band gap of 1.41 eV, of which a film 500 nm thick on a mirror, with no reflection at its front, absorbs 20.6 by direct transitions. With only the radiative loss of a perfect absorber with that gap, a film's efficiency would be 20.8%. With so indirect a gap a real film also absorbs with a phonon's help, as silicon does, and could be far more efficient.", "The remaining notes are on the crystal's structure and ground state.", "The crystal lies 87 meV per atom above another structure of this formula, one from our own calculations in space group R-3.", "At its size, the gap in r²SCAN+rVV10 is typically 20 to 40% too narrow, by our tests, and can be under half the real one."]}, "run_times": {"this_property": ["HSE06 single point with band energies (10 atoms, 96 k-points, bands at 6 k-points): 36 s on 16 vCPUs (AMD EPYC).", "r²SCAN+rVV10 single point with independent-particle optics, 2 runs (10 atoms, 80 k-points): 23 s (1 k-point for the optics, 15 empty bands) and 4.6 min (43 empty bands) on 4 vCPUs (AMD EPYC).", "Together these used 29 vCPU-minutes."]}}